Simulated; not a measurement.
{"formula": "CuRuTeO6", "space_group": "C2/c", "property": "magnetic ground state among collinear orders", "method": {"name": "r²SCAN", "program": "dft", "known_error": "On oxides and halides that come out as metals without a U in our tests, it told rightly whether a magnet has a net moment or is an antiferromagnet in 25 of 44, and gave moments to 32 of 38 that have no magnetic order. Its competing phases and elements may have used one too. Put on one zero, their energies agreed within 0.13 meV per atom in nine of ten, but about one magnetic run in fifty ended in another state."}, "notes": ["The moments are spins alone, and a site's is that within a sphere whose radius is about 0.4 of its atom's shortest bond. That holds only a third to three quarters of a 4d or 5d ion's spin.", "A label such as O1 counts that element's sites, in the structure's order.", "The values with spin–orbit coupling rest on a further run, with no atom moved and the spins started along c. All the others leave it out.", "r²SCAN binds monovalent Cu in oxides too weakly against divalent Cu and the metal, by about 0.1 eV for each Cu atom in our test against measurement. So it makes Cu₂O unstable against CuO and Cu, though the real one is stable.", "Without a U, r²SCAN can turn an insulating oxide or halide with moments into a metal.", "The magnetic orders were compared without spin–orbit coupling, which is strong on Ru, and can change which is lowest.", "r²SCAN can give a metal moments that are too large, or that the real one lacks, and can choose the wrong order."], "caution": "Some of these results are doubtful; see the notes after them.", "values": {"magnetic_order": "ferromagnetic", "kind_of_order_is_decided_in_this_method": true, "net_moment_μB_per_formula_unit": 3.0, "magnetisation_T": 0.35, "site_moments_μB": {"Cu": 0.6, "Ru": 1.21, "O1": 0.12, "O3": 0.13, "O2": 0.11}, "spin_polarisation_at_fermi_level_percent": -100, "whole_band_gap_of_the_insulating_spin_eV": 2.23, "with_spin_orbit": {"sizes_of_spin_moments_μB": {"Cu": 0.59, "Ru": 1.2}, "net_spin_moment_μB_per_formula_unit": 2.99}, "without_it_on_the_same_k_points": {"sizes_of_spin_moments_μB": {"Cu": 0.6, "Ru": 1.21}, "net_spin_moment_μB_per_formula_unit": 3.0}, "list_of_orders": [{"order": "parallel spins", "energy_meV_per_magnetic_atom": 0}, {"order": "spins opposed in 1/3 of the Cu–Ru pairs at 3.69 Å, none of the Cu–Cu pairs at 4.43 Å and 2/3 of the Ru–Ru pairs at 5.32 Å (0.5 μB on Cu)", "energy_meV_per_magnetic_atom": 21}, {"order": "spins opposed in 1/3 of the Cu–Ru pairs at 3.69 Å, none of the Cu–Cu pairs at 4.43 Å and 1/3 of the Ru–Ru pairs at 5.32 Å", "energy_meV_per_magnetic_atom": 22}]}, "structure": {"cell": {"a": 5.215, "b": 8.728, "c": 8.913, "beta": 94.05}, "sites": [["Cu", "4a", 0, 0, 0], ["Ru", "4e", 0, 0.3294, 0.25], ["Te", "4e", 0, 0.6646, 0.25], ["O", "8f", 0.1331, 0.4979, 0.134], ["O", "8f", 0.1629, 0.1793, 0.6317], ["O", "8f", 0.1684, 0.1706, 0.1306]], "relaxed_in": "r²SCAN", "starting_structure": "a calculated one from the Alexandria database"}, "ground_state": {"method": "r²SCAN", "program": "dft", "energy_above_hull_meV_per_atom": 72}, "notes_on_the_results": {"notes": ["By their coarse meshes of k-points, the list's energies can be several meV off.", "The polarisation is averaged over about 0.1 eV, and is negative since it favours the minority spin.", "The crystal's relaxation began in space group P-31c with 18 atoms in the primitive cell, and didn't keep that symmetry.", "This is the lowest state found from nine collinear starts. The list's distances and energies, per Cu or Ru atom, are from rougher runs with fewer k-points, on the structure to which parallel spins first relaxed. With the two compared states relaxed and with the full k-points, the best other state (spins opposed in half of the Cu–Ru pairs at 3.69 Å, all of Cu–Cu at 4.43 Å and all of Ru–Ru at 5.32 Å) lies 6.0 meV per Cu or Ru atom higher. The list leaves out further states, from +28 up.", "Parallel spins gain 11.9 meV per Cu or Ru atom by a distortion that changes the crystal's symmetry, to which an opposed order led, and the comparison allows for that.", "It is a half-metal, with its gap in the majority spin."]}}